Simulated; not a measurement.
{"formula": "SrCaSn2O6", "space_group": "Pmn2_1", "property": "elastic stiffness", "method": {"name": "r²SCAN, from the stresses under strains of about 1% with the atoms relaxed, at 0 K", "program": "dft", "known_error": "In our tests of r²SCAN on semiconductors and insulators without moments, the bulk modulus was typically 6% from the measured one (167 crystals), and the shear modulus 4%, mostly too high (57)."}, "notes": ["The constants are the independent ones, in Voigt's notation, with x along a and y in the plane of a and b.", "The first three moduli are a polycrystal's, as Hill's means of Reuss's and Voigt's bounds, and they give the sound speeds and the Debye temperature. The hydrostatic bulk modulus is a single crystal's, in the limit of zero pressure. The minimum conductivity is Cahill's estimate of what vibrations alone would carry in the same solid fully disordered, at high temperature, and isn't the crystal's.", "An elastically stable crystal can still have unstable vibrations.", "The values leave out spin–orbit coupling.", "The remaining notes are on the crystal's structure and ground state.", "The gap in r²SCAN is typically 20 to 30% too narrow, by our tests."], "structure": {"cell": {"a": 7.989, "b": 5.718, "c": 5.622}, "sites": [["Sr", "2a", 0, 0.218, 0], ["Ca", "2a", 0, 0.698, 0.4785], ["Sn", "4b", 0.2493, 0.7526, 0.9925], ["O", "2a", 0, 0.2821, 0.5675], ["O", "2a", 0, 0.7719, 0.8938], ["O", "4b", 0.2009, 0.9524, 0.2926], ["O", "4b", 0.2068, 0.4676, 0.2087]], "relaxed_in": "r²SCAN", "starting_structure": "a calculated one from the Open Quantum Materials Database"}, "values": {"bulk_modulus_GPa": 163, "shear_modulus_GPa": 86.6, "young_modulus_GPa": 221, "poisson_ratio": 0.27, "elastically_stable": true, "elastic_constants_GPa": {"C11": 281, "C12": 100, "C13": 106, "C22": 280, "C23": 115, "C33": 267, "C44": 86.4, "C55": 83.1, "C66": 95.9}, "density_g_per_cm3": 5.96, "hydrostatic_bulk_modulus_GPa": 163, "bulk_modulus_bounds_GPa": [163, 163], "shear_modulus_bounds_GPa": [86.4, 86.8], "universal_anisotropy_index": 0.02, "bulk_over_shear_modulus": 1.88, "young_moduli_along_x_y_z_GPa": [226, 218, 202], "linear_compressibilities_along_x_y_z_per_TPa": [2.07, 1.99, 2.07], "longitudinal_sound_speed_km_per_s": 6.84, "transverse_sound_speed_km_per_s": 3.81, "mean_sound_speed_km_per_s": 4.24, "debye_temperature_K": 540, "minimum_lattice_thermal_conductivity_W_per_m_K": 1.5}, "ground_state": {"method": "r²SCAN", "program": "dft", "energy_above_hull_meV_per_atom": 10, "magnetic_order": "none"}, "run_times": {"this_property": ["r²SCAN relaxation in a fixed cell for the elastic constants, 7 runs (20 atoms, 72 k-points): from 11 s (2 steps) to 19 s (5 steps) on 16 vCPUs (AMD EPYC), summing to 2.0 min."]}}